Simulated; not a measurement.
{"formula": "MnF2", "space_group": "P4_2/mnm", "property": "the elastic constants, and the bulk, shear and Young's moduli, in HSE06", "method": {"name": "small strains in HSE06, starting from the crystal as relaxed in HSE06", "program": "dft", "run_in": "HSE06", "as_run": ["The DFT code strained the relaxed crystal in HSE06. Its stresses aren't corrected for its coarse k-mesh, since r²SCAN may not hold this insulator's state."], "in_general": "The crystal is relaxed in HSE06, with D3 dispersion if its ground state is in HSE06+D3 or has layers, chains or molecules, and strained slightly along each independent direction, in its magnetic order. Each cell's atoms are relaxed on a coarse k-mesh, and r²SCAN's change of stress on a fine one corrects for that, except in magnetic, correlated or nearly gapless insulators. The moduli are Hill's means at 0 K. The DFT code relaxes the crystal and each strained cell's atoms, and gives the stresses. Our own scripts combine them and fit the constants."}, "notes": ["The DFT code strained the relaxed crystal in HSE06. Its stresses aren't corrected for its coarse k-mesh, since r²SCAN may not hold this insulator's state."], "caution": "Some of these results are doubtful; see the notes after them.", "structure": {"cell": {"a": 4.901, "c": 3.31}, "sites": [["Mn", "2a", 0, 0, 0], ["F", "4f", 0.3046, 0.3046, 0]], "relaxed_in": "HSE06", "starting_structure": "a measured one from the Crystallography Open Database"}, "values": {"bulk_modulus_in_HSE06_in_GPa": 91, "shear_modulus_in_HSE06_in_GPa": 31, "Young's_modulus_in_HSE06_in_GPa": 83}, "notes_on_the_results": {"notes": ["Elastic constants in GPa (atoms relaxed under strains of about 1%, x along a and y in the plane of a and b): C₁₁ = 104, C₁₂ = 81.5, C₁₃ = 72.5, C₃₃ = 167, C₄₄ = 29.8, C₆₆ = 69.9.", "A polycrystal, by Hill's mean: bulk modulus 90.6 GPa, shear modulus 30.7 GPa, Young's modulus 82.7 GPa, Poisson's ratio 0.35. The crystal is so anisotropic that the mean is only a rough guide, since Reuss's and Voigt's bounds put the shear modulus between 25.5 and 35.8 GPa."]}, "run_times": {"this_calculation": ["HSE06 relaxation in a fixed cell for the elastic constants, 5 runs (6 atoms, 64 k-points, spin-polarised): from 62 s to 8.9 min (both of those: 5 steps) on 16 vCPUs (Intel Xeon), summing to 24 min."]}}